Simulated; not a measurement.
{"formula": "KGdP2O7", "space_group": "C2", "property": "magnetic ground state among collinear orders", "method": {"name": "r²SCAN", "program": "dft", "known_error": "On compounds whose moments are Gd's in our tests, it told rightly whether a magnet has a net moment or is an antiferromagnet in 74 of 88, and gave a net moment to 14 of the 68 antiferromagnets. Its competing phases and elements may have used any of our builds. Put on one zero, their energies agreed within 0.13 meV per atom in nine of ten, but about one magnetic run in fifty ended in another state."}, "notes": ["The moments are spins alone, and a site's is that within a sphere whose radius is about 0.4 of its atom's shortest bond.", "The gap in r²SCAN is typically 20 to 30% too narrow, by our tests."], "caution": "Some of these results are doubtful; see the notes after them.", "structure": {"cell": {"a": 7.161, "b": 9.16, "c": 4.803, "beta": 99.1}, "sites": [["K", "2a", 0, 0, 0], ["Gd", "2a", 0, 0.6059, 0], ["P", "4c", 0.1981, 0.2814, 0.43], ["O", "2b", 0, 0.2145, 0.5], ["O", "4c", 0.1567, 0.4285, 0.2867], ["O", "4c", 0.1685, 0.7867, 0.2924], ["O", "4c", 0.2368, 0.6681, 0.7654]], "relaxed_in": "r²SCAN", "starting_structure": "a calculated one from the Alexandria database"}, "values": {"magnetic_order": "ferromagnetic", "kind_of_order_is_decided_in_this_method": false, "net_moment_μB_per_formula_unit": 7.0, "magnetisation_T": 0.52, "site_moments_μB": {"Gd": 6.85}}, "ground_state": {"method": "r²SCAN", "program": "dft", "energy_above_hull_meV_per_atom": 47}, "notes_on_the_results": {"notes": ["The lowest orders that were compared lie within 1 meV per magnetic atom of each other, so in this method the crystal would order only below about 10 K, if at all, unless other pairs of spins couple more strongly.", "The magnetic order is undecided, since the lowest states are too close to rank with confidence. One of them has opposed spins and no net moment, and the values are for another.", "This is the lowest state found from six collinear starts. With the full k-points, and relaxed only where that promised a gain, the best other state, in which the share of Gd–Gd pairs that are opposed is all at 4.80 Å and none at 5.81 Å, lies within 0.1 meV per Gd of it."]}}